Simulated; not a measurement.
{"formula": "Ni5Nb(PO4)6", "space_group": "R3", "property": "altermagnetism and spin splitting", "method": {"name": "r²SCAN+U (U = 2.4 eV on Ni)", "program": "dft", "known_error": "Its classing of a given order agreed with a second analysis for all 137 antiferromagnets in our tests, so it is as sure as the calculated order and structure."}, "notes": ["The remaining notes are on the crystal's structure and ground state.", "In our tests on oxides of divalent Mn or Ni, the gap in r²SCAN with a U was mostly too narrow, by up to 1.8 eV.", "r²SCAN+U can choose the wrong magnetic order, or give one to a crystal that really has none."], "structure": {"cell": {"a": 8.572, "c": 20.43}, "sites": [["Ni", "3a", 0, 0, 0], ["Ni", "3a", 0, 0, 0.1373], ["Ni", "3a", 0, 0, 0.3596], ["Ni", "3a", 0, 0, 0.4988], ["Ni", "3a", 0, 0, 0.6387], ["Nb", "3a", 0, 0, 0.8544], ["P", "9b", 0.0065, 0.7068, 0.2464], ["P", "9b", 0.0334, 0.3636, 0.4116], ["O", "9b", -0.0013, 0.8256, 0.5705], ["O", "9b", 0.0093, 0.1938, 0.8058], ["O", "9b", 0.0208, 0.837, 0.9228], ["O", "9b", 0.0215, 0.8143, 0.3081], ["O", "9b", 0.1453, 0.679, 0.8541], ["O", "9b", 0.1584, 0.4454, 0.3529], ["O", "9b", 0.1587, 0.4886, 0.0939], ["O", "9b", 0.1762, 0.4725, 0.7342]], "relaxed_in": "r²SCAN+U (U = 2.4 eV on Ni)", "starting_structure": "a calculated one from the Alexandria database"}, "values": {"is_altermagnet": false, "largest_spin_moment_within_a_sphere_μB": 1.83}, "ground_state": {"method": "r²SCAN+U", "program": "dft", "energy_above_hull_meV_per_atom": 116, "magnetic_order": "antiferromagnetic"}, "notes_on_the_results": {"notes": ["In the calculated order, spins are opposed in all of the Ni1–Ni2 pairs at 2.80 Å and in none of the Ni3–Ni4 pairs at 2.84 Å. An element's sites are numbered as they come in the structure. The real crystal's pattern can be another.", "It isn't an altermagnet, since a translation takes one spin's atoms to the other's, which makes the two spins' bands the same at every k-point. None of the orders that were searched is one."]}}